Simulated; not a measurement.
{"formula": "Na2MgPuTe4", "space_group": "P2/m", "property": "refractive index and optical absorption", "method": {"name": "r²SCAN+rVV10 by independent particles, moved to HSE06's gap, without excitons, local fields, phonons or spin–orbit coupling", "program": "dft", "known_error": "We have no test on magnets, and in our tests on 54 other crystals with direct gaps over 1.2 eV, it missed the refractive index measured below the gap by 3% on average."}, "notes": ["In a magnet one shift for all transitions is crude, and those within an ion's own shell, which colour many such crystals, are missing. With Pu, spin–orbit coupling could lower the edge by anything from almost nothing to about 1.2 eV, and no value from this spectrum is corrected for that. If p, d or f levels of Pu and Te form a band edge, spin–orbit coupling mixes them, which can brighten a weak or forbidden transition, though not one that parity forbids. r²SCAN+rVV10 misplaces the f levels of Pu, so the transitions from or to them are unreliable.", "Spin–orbit coupling, which is left out, splits a partly filled f shell, and may change the gap and this spectrum markedly.", "The onsets share the error of HSE06's gap. We have no test on such magnets, and in our tests on four magnetic dioxides of actinides HSE06 missed the measured gap by 0.3 eV on average.", "The remaining notes are on the crystal's structure and ground state.", "A partly filled 5f shell has several states in r²SCAN, and a calculation can end in one that is up to 0.1 eV per atom above the lowest, with another gap and another ranking of the magnetic orders.", "r²SCAN+rVV10 can choose the wrong magnetic order, or give one to a crystal that really has none."], "caution": "Some of these results are doubtful; see the notes after them.", "values": {"refractive_index_at_long_wavelengths": 3.59, "electronic_permittivity": 12.9, "refractive_index_at_589_nm": 2.72, "refractive_index_at_589_nm_by_polarisation": {"at 25° from a": 2.22, "at 44° from c": 2.77, "along b": 3.11}, "birefringence_at_long_wavelengths": 0.945, "birefringence_at_589_nm": 0.885, "abbe_number": null, "onset_of_direct_absorption_at_1_per_μm_eV": 0.45, "onset_above_band_gap_eV": 0.2, "onset_of_direct_absorption_at_10_per_μm_eV": 0.71, "direct_absorption_at_589_nm_per_μm": 10, "efficiency_of_an_ideal_solar_cell_0.5_μm_thick_by_direct_absorption_percent": 2.8}, "structure": {"cell": {"a": 7.433, "b": 4.39, "c": 7.826, "beta": 108.75}, "sites": [["Na", "1a", 0, 0, 0], ["Na", "1e", 0.5, 0.5, 0], ["Mg", "1f", 0, 0.5, 0.5], ["Pu", "1g", 0.5, 0, 0.5], ["Te", "2m", 0.2378, 0, 0.7262], ["Te", "2n", 0.2503, 0.5, 0.2661]], "relaxed_in": "r²SCAN+rVV10", "starting_structure": "a calculated one from the Alexandria database"}, "ground_state": {"method": "r²SCAN+rVV10", "program": "dft", "energy_above_hull_meV_per_atom": 43, "magnetic_order": "antiferromagnetic"}, "notes_on_the_results": {"notes": ["Every transition is moved down by 0.14 eV, which makes the least direct gap 0.39 eV, as in HSE06. The band gap in HSE06 is 0.25 eV, and without phonons nothing is absorbed between the two.", "The transition across r²SCAN+rVV10's least direct gap is forbidden or nearly so: its Kane energy 2|p|²/m is under 0.01 eV. The first transition at that point whose mean Kane energy is 1 eV or more lies 1.79 eV higher.", "The polarisations' onsets lie close together: their spread, from where one reaches 1 per μm to where all do, is 0.03 eV.", "Up to 7 eV, the mean ε₂, smoothed by 0.1 eV, has peaks of 9.4 at 0.8 eV, 6.8 at 3.2 eV and 11 at 5.6 eV.", "Light of 589 nm lies above the direct gap, so the index there is the real part of a complex one, which we haven't tested and which can change fast with the wavelength. The mean index rises by 0.5121 from 656 to 486 nm, for an Abbe number of 3.4, which doesn't count, since the crystal absorbs at or near those wavelengths.", "Sunlight (AM1.5G) offers 69.0 mA/cm² above the band gap of 0.25 eV, of which a film 500 nm thick on a mirror, with no reflection at its front, absorbs 66.8 by direct transitions. With only the radiative loss of a perfect absorber with that gap, a film's efficiency would be 2.8%.", "The remaining notes are on the crystal's structure and ground state.", "The ground state's moments on plutonium are the spins alone, without the orbital moments that spin–orbit coupling brings. The real moments on plutonium, and their order, may be quite different, or they may vanish.", "In r²SCAN+rVV10, a gap as narrow as this crystal's is often half the real one, or less."]}, "run_times": {"this_property": ["HSE06 single point with band energies (16 atoms, 20 k-points, bands at 10 k-points, spin-polarised): 38 min on 16 vCPUs (Intel Xeon).", "HSE06 single point with band energies (16 atoms, 20 k-points, bands at 10 k-points, spin-polarised): 29 min on 32 vCPUs (Intel Xeon).", "PBEsol+U single point, 2 runs (16 atoms, 6 k-points, spin-polarised): 17 to 50 s each on 4 vCPUs (Intel Xeon).", "PBEsol+U search for the lowest filling of the orbitals (16 atoms, 6 k-points, spin-polarised, light settings): 8.6 min on 4 vCPUs (Intel Xeon).", "r²SCAN+rVV10 single point with independent-particle optics, 2 runs (16 atoms, 90 k-points, spin-polarised): 99 s (1 k-point for the optics, 50 empty bands) and 30 min (109 empty bands, k·p interpolation between the k-points) on 16 vCPUs (Intel Xeon).", "Together these used 35 vCPU-hours."]}}